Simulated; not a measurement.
{"formula": "Sm2O2(CN2)", "space_group": "P-3m1", "property": "point defect", "of": {"defect": "N on O's site"}, "method": {"name": "HSE06 supercell at one k-point, with the atoms held where r²SCAN left them after a search in PBEsol, and corrected for its size", "program": "VASP 6.6.1, with our DFT code for the band gap and the permittivities, and pydefect 0.10.1 for the correction"}, "notes": ["Charges from +3 to −1 were calculated, in a supercell of 63 atoms whose images lie 10.6 Å apart. There, at one mean-value k-point, away from Γ, VASP relaxed 18 defect structures with PBEsol, and then, with r²SCAN, the best at each charge that the defect held. A relaxation stops, often at its first step in the second functional, once it is predicted to gain under 4 meV more in the first or 8 meV in the second, and that gain is counted. One that runs out of steps may have up to 50 meV left. The size correction (after Kumagai and Oba) uses a static permittivity of 10.5 to 12.1 by axis.", "Each charge's spin was chosen at a k-point that splits degenerate levels, and in PBEsol unless another came close there, so a higher one may be the true one. Only the nearest neighbours are listed, so longer bonds may be left out.", "The remaining notes are on the crystal's structure and ground state.", "Sm is calculated as trivalent, with its 4f electrons held in the core, so their moment and levels are left out. Its PAW file is pslibrary's, regenerated with an added f projector that was set by agreement with VASP.", "Sm's empty 4f level may really lie below the conduction band, and narrow the gap.", "The gap in r²SCAN is usually too narrow, unless a real 4f level lies inside it."], "caution": "Some of these results are doubtful; see the notes after them.", "values": {"host_band_gap_eV": 5.05, "stable_charges": null, "transition_levels": [{"charges": "+3/+2", "above_valence_band_eV": 0.6, "below_conduction_band_eV": 4.45}, {"charges": "+2/0", "above_valence_band_eV": null, "below_conduction_band_eV": null}, {"charges": "0/-1", "above_valence_band_eV": 1.47, "below_conduction_band_eV": 3.58}]}, "structure": {"cell": {"a": 3.828, "c": 8.269}, "sites": [["Sm", "2d", "1/3", "2/3", 0.3207], ["C", "1a", 0, 0, 0], ["O", "2d", "1/3", "2/3", 0.6031], ["N", "2c", 0, 0, 0.1485]], "relaxed_in": "r²SCAN", "starting_structure": "a calculated one from the Materials Project"}, "ground_state": {"method": "r²SCAN", "program": "our DFT code", "energy_above_hull_meV_per_atom": 0, "magnetic_order_without_4f_moments": "none"}, "notes_on_the_results": {"notes": ["VASP then ran HSE06 on five of the defect's structures and on the perfect cell, with the atoms held. Those are the states that were stable in r²SCAN or might become so, and the hybrid hasn't tested any other charge. The valence-band top is the perfect cell's highest level, moved by r²SCAN's step from its k-point to the true top, and the gap of 5.0 eV is HSE06's by our DFT code. The 4f electrons of Sm are held in the core, so any band edge, level or trapping that they would bring is left out.", "The study in r²SCAN has these doubts. The closed shell at a charge of +1 came out unstable beside a stable open one, from whose structure it wasn't started. So a lower form or spin of it may have been missed, and its energy and levels aren't settled. The hybrid ran only on its structures, so a level beside a charge of +1 isn't settled here either.", "As the Fermi level rises through the gap, the defect's charge seems to go from +3 to +2, then 0, then −1. (+3/+2) lies 0.60 eV above the valence-band top and 4.45 eV below the conduction-band bottom. (+2/0) isn't settled, and came out 1.18 eV above the valence-band top and 3.87 eV below the conduction-band bottom. It takes more than one electron at once (negative U), and there the charge +1 lies 0.23 eV higher. (0/−1) lies 1.47 eV above the valence-band top and 3.58 eV below the conduction-band bottom.", "Counting from the valence-band top, the study from r²SCAN's energies, in the same gap, has (+3/+2) at 0.61 eV; (+2/0) at 1.10 eV; (0/−1) at 1.54 eV. Not all of that study's levels are settled.", "At a charge of −1, it has 4 Sm at 2.26 Å and 3 O at 2.85 Å, where O had 4 Sm at 2.30 to 2.34 Å and 3 O at 2.79 Å. At a charge of 0, with one unpaired electron and 72% of the atoms' spin on one N, it has 4 Sm at 2.33 to 2.39 Å and 3 O at 2.82 Å, where O had 4 Sm at 2.30 to 2.34 Å and 3 O at 2.79 Å. At a charge of +2, with one unpaired electron and 88% of the atoms' spin on one N and one O, it has 3 O at 1.40 to 2.81 Å and 2 Sm at 2.37 to 2.40 Å, where O had 4 Sm at 2.30 to 2.34 Å and 3 O at 2.79 Å (of which 2 Sm are now 2.75 Å away), and lies 0.7 Å off the site, and one O atom has moved 0.7 Å towards the defect's site. At a charge of +3, with two unpaired electrons and 90% of the atoms' spin on one N and one O, it has 3 O at 1.28 to 2.75 Å, where O had 4 Sm at 2.30 to 2.34 Å and 3 O at 2.79 Å (of which 4 Sm are now 2.52 to 2.73 Å away), and lies 0.6 Å off the site, and one O atom has moved 0.9 Å towards the defect's site.", "At a charge of +3, HSE06 leaves a force of 1.0 eV/Å, net of any in the perfect cell, on an atom, so that state might gain up to some tenths of an eV by relaxing.", "HSE06 often makes so wide a gap too narrow, by a few tenths of an eV or, in the widest, by over 2 eV, so levels may lie further from one edge or both than is given, and one just inside the true gap may be missed."], "on_the_method": {"known_error": "This sort of defect wasn't checked systematically, but donors' levels deeper than 0.1 eV were 0.3 eV from measured ones on average, and anion vacancies' 0.5 eV."}}, "run_times": {"this_property": ["Our DFT code, r²SCAN single point (7 atoms, 108 k-points): 4 s on 4 vCPUs (Intel Xeon).", "Our DFT code, HSE06 single point with band energies (7 atoms, 75 k-points, bands at 2 k-points): 15 s on 16 vCPUs (Intel Xeon).", "Our DFT code, r²SCAN single point with band energies (7 atoms, 243 k-points, bands at 4 k-points): 6 s on 4 vCPUs (Intel Xeon).", "Our DFT code, r²SCAN DFPT Γ-point phonons, permittivity and Born charges with their ground state (7 atoms, 108 k-points, 144-point k-mesh for the field's response in a reduced basis, 400-point k-mesh for the sum of the electric susceptibility): 2.1 min on 4 vCPUs (AMD EPYC).", "pydefect, finite-size charge corrections, 25 runs: 2 to 3 s each on 4 vCPUs, summing to 58 s.", "Its runs, timed or not, include those on the perfect crystal, and the semilocal search for the defect's structures."]}}